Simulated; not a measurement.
{"formula": "K2CdBiH", "space_group": "P2_1/m", "property": "electric field gradients and quadrupole couplings", "method": {"name": "r²SCAN+rVV10", "program": "dft", "known_error": "In our tests on 74 crystals, 83 quadrupole couplings of various elements lay typically 10% from the measured ones, and within 25% four times in five, though small ones can be far off."}, "notes": ["The gradients are for atoms at rest. Vzz is the tensor's principal value of largest size. A coupling is the size of eQVzz/h, for the isotope's tabulated quadrupole moment Q (Stone, IAEA, INDC(NDS)-0833, 2021, and for Bi arXiv:2503.19488). A site's number counts its element's sites in the structure's order. The gradients are calculated with harder PAW data than usual, which can change the gradients at elements other than Bi by about a tenth.", "Spin–orbit coupling is left out, which can move the gradients at and beside Bi. In our tests it moved some heavy elements' by next to nothing, and Bi's in Bi₂Se₃ by over half.", "Our tests had no ²H.", "The remaining notes are on the crystal's structure and ground state.", "The ground state's two gaps alone don't show whether spin–orbit coupling has inverted the bands.", "Without spin–orbit coupling, the gap in r²SCAN+rVV10 of a compound of Pb, Bi or Po can be far wider than the real one, as it is in PbTe and Bi₂Te₃.", "With spin–orbit coupling a gap in r²SCAN+rVV10 is usually too narrow, unless the bands are inverted, so it needn't be nearer the real one than the gap without."], "caution": "Some of these results are doubtful; see the notes after them.", "values": {"sites": {"K1": {"Vzz_1e21_V_per_m2": 1.38, "asymmetry": 0.61, "isotope": "39K", "quadrupole_coupling_size_MHz": 2.01, "highest_NQR_line_MHz": 1.07}, "K2": {"Vzz_1e21_V_per_m2": -0.43, "asymmetry": 0.72, "isotope": "39K", "quadrupole_coupling_size_MHz": 0.622, "highest_NQR_line_MHz": 0.337}, "Cd": {"Vzz_1e21_V_per_m2": 7.16, "asymmetry": 0.75}, "Bi": {"Vzz_1e21_V_per_m2": 21.5, "asymmetry": 0.81, "Vzz_axis": "along b", "isotope": "209Bi", "quadrupole_coupling_size_MHz": 219, "highest_NQR_line_MHz": 34.5}, "H": {"Vzz_1e21_V_per_m2": 0.38, "asymmetry": 0.08, "isotope": "2H", "quadrupole_coupling_size_MHz": 0.026, "highest_NQR_line_MHz": 0.02}}}, "structure": {"cell": {"a": 7.487, "b": 4.887, "c": 8.422, "beta": 108.21}, "sites": [["K", "2e", 0.1289, 0.25, 0.3679], ["K", "2e", 0.2479, 0.25, 0.9508], ["Cd", "2e", 0.5839, 0.25, 0.6814], ["Bi", "2e", 0.6392, 0.25, 0.3265], ["H", "2e", 0.8339, 0.25, 0.8368]], "relaxed_in": "r²SCAN+rVV10", "starting_structure": "a calculated one from the Alexandria database"}, "ground_state": {"method": "r²SCAN+rVV10", "program": "dft", "energy_above_hull_meV_per_atom": 7, "magnetic_order": "none"}, "notes_on_the_results": {"notes": ["By Löwdin's projections, Bi's p orbital along the axis of Vzz holds 1.49 electrons, and the two across it 1.60 each on average. These counts move charge from anions to cations, so they compare only between sites with like neighbours, and to about 0.03 electron. In our tests an imbalance of under 0.2 electron followed the gradient poorly.", "Where the asymmetry is near 1, Vzz's sign and axis say little.", "The remaining notes are on the crystal's structure and ground state.", "The crystal's relaxation moved far from the starting structure."]}, "run_times": {"this_property": ["r²SCAN+rVV10 single point with electric field gradients (10 atoms, 140 k-points, 800 eV cutoff): 20 s on 16 vCPUs (Intel Xeon).", "r²SCAN+rVV10 single point (10 atoms, 140 k-points): 11 s on 16 vCPUs (Intel Xeon).", "Together these used 8.3 vCPU-minutes."]}}